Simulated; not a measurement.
{"formula": "Pb2NpTeO8", "space_group": "P2_1/c", "property": "Bader charges", "method": {"name": "r²SCAN, with Bader's analysis of the density", "program": "our DFT code", "known_error": "In our tests on over 100 crystals, our DFT code's and VASP's mean charges of an element differed by 0.01 e in the median, and by about 0.3 e at most, in perchlorates, where our DFT code's match a calculation with all the electrons."}, "notes": ["Sites are numbered by element in the order of the structure's list, and are given only where an element's atoms differ by 0.05 e or more.", "A Bader charge is not an oxidation state: in a salt it's usually smaller, and in an alloy it also counts how the atoms share the space.", "Our own script averages the atoms' charges, and gives any maximum of the density on a bond between two like atoms of a non-metal or metalloid to those atoms.", "The values leave out spin–orbit coupling.", "The remaining notes are on the crystal's structure and ground state.", "A partly filled 5f shell has several states in r²SCAN, and a calculation can end in one that is up to 0.1 eV per atom above the lowest, with another gap and another ranking of the magnetic orders.", "The ground state's moments on neptunium are the spins alone, without the orbital moments that spin–orbit coupling brings. The real moments on neptunium, and their order, may be quite different, or they may vanish.", "r²SCAN puts the filled 5f levels of neptunium too high and the empty ones too low, so the real gap may be much wider than r²SCAN's, as it was by 1.5 to 2 eV in our tests of three dioxides.", "With spin–orbit coupling a gap in r²SCAN is usually too narrow, so it needn't be nearer the real one than the gap without.", "r²SCAN can choose the wrong magnetic order, or give one to a crystal that really has none."], "caution": "The crystal's structure or ground state is in some doubt; see the notes after the results.", "values": {"mean_charges_e": {"Pb": 1.48, "Np": 2.88, "Te": 3.41, "O": -1.16}, "charges_of_unlike_sites_e": {"O1": -1.22, "O2": -1.21, "O3": -0.97, "O4": -1.23}, "mean_basin_volumes_Å3": {"Pb": 21.8, "Np": 14.4, "Te": 8.6, "O": 13.9}}, "structure": {"cell": {"a": 5.754, "b": 7.787, "c": 7.929, "beta": 90.53}, "sites": [["Pb", "4e", 0.4954, 0.1663, 0.687], ["Np", "2a", 0, 0, 0], ["Te", "2c", 0, 0, 0.5], ["O", "4e", 0.1102, 0.0274, 0.7322], ["O", "4e", 0.1297, 0.7312, 0.9959], ["O", "4e", 0.2922, 0.0653, 0.0639], ["O", "4e", 0.2982, 0.0822, 0.4335]], "relaxed_in": "r²SCAN", "starting_structure": "a guess, made by putting other elements into another crystal's structure, and relaxing or resizing it with learned potentials"}, "ground_state": {"method": "r²SCAN", "program": "our DFT code", "energy_above_hull_meV_per_atom": 0, "magnetic_order": "ferromagnetic", "kind_of_order_is_decided_in_this_method": false}, "notes_on_the_results": {"notes": ["The remaining notes are on the crystal's structure and ground state.", "The magnetic order is undecided, since the lowest states are too close to rank with confidence.", "The gap depends on the order: in r²SCAN and on the same k-points, another state, with opposed spins and no net moment, has a gap that is 0.07 eV wider."]}, "run_times": {"this_property": ["Our DFT code, r²SCAN single point with Bader charges (24 atoms, 112 k-points, spin-polarised): 99 s on 16 vCPUs (Intel Xeon)."]}}